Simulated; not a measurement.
{"formula": "HfSi", "space_group": "Pnma", "property": "Seebeck coefficient against doping and temperature", "of": {"carriers": "electrons"}, "method": {"name": "Boltzmann equation at a constant relaxation time, on r²SCAN's bands with spin–orbit coupling", "program": "The DFT code and BoltzTraP2 26.3.1", "known_error": "In our tests on six undoped semimetals at 300 K, it had the wrong sign in four, and missed the measured coefficients by 9 to 177 μV/K. Our only test on a doped crystal whose bands overlap by over 0.1 eV in r²SCAN was Cu₃SbSe₄, which is really a semiconductor, and there it missed measured coefficients by up to 340 μV/K."}, "notes": ["BoltzTraP2 interpolated the bands from 811 k-points that symmetry leaves distinct, and misses further points near the edges by about 11 meV.", "Each mass is that of one parabolic band with as many electrons and the same conductivity or Seebeck coefficient. Those are of the electrons alone, and count the undoped crystal's own among them.", "The values without an axis are for grains of all orientations side by side.", "While one sign of carrier conducts, the coefficient depends on how the relaxation time changes with energy, and not on its length. The second set of values has scattering in proportion to the density of states, which in doped crystals missed measurements by more, nearly always falling short, and sometimes had the wrong sign. Among undoped semimetals it had the measured sign in CoSi, NbP, NbAs and TaAs, but on r²SCAN's bands not in Fe₂VAl.", "Doping only moves the Fermi level in the static crystal's bands, which is crude at 10²¹ per cm³. Phonon drag and polarons are left out, and whether the crystal can be so doped or so heated isn't calculated."], "caution": "Some of these results are doubtful; see the notes after them.", "structure": {"cell": {"a": 6.872, "b": 3.766, "c": 5.229}, "sites": [["Hf", "4c", 0.1751, 0.25, 0.1256], ["Si", "4c", 0.0433, 0.25, 0.6392]], "relaxed_in": "r²SCAN", "starting_structure": "a measured one from the Crystallography Open Database"}, "values": {"net_doping_per_cm3": [1e+18, 1e+19, 1e+20, 1e+21], "seebeck_coefficient_microvolt_per_K": {"300 K": [-19, -19, -20, -20], "600 K": [-27, -28, -29, -37], "900 K": [-30, -30, -32, -44]}, "seebeck_coefficient_with_scattering_by_density_of_states_microvolt_per_K": {"300 K": [-18, -18, -19, -11], "600 K": [-23, -23, -24, -19], "900 K": [-26, -26, -26, -23]}, "seebeck_coefficient_by_axis_microvolt_per_K": {"a": {"300 K": [-17, -17, -17, -17], "600 K": [-21, -21, -23, -29], "900 K": [-19, -19, -21, -31]}, "b": {"300 K": [-17, -17, -18, -17], "600 K": [-23, -24, -25, -29], "900 K": [-24, -24, -26, -35]}, "c": {"300 K": [-23, -23, -24, -29], "600 K": [-40, -40, -42, -53], "900 K": [-49, -49, -51, -65]}}, "conductivity_over_relaxation_time_1e18_per_ohm_m_s": {"300 K": [120, 120, 120, 150], "600 K": [120, 120, 130, 150], "900 K": [130, 130, 140, 160]}, "conductivity_over_relaxation_time_by_axis_1e18_per_ohm_m_s": {"a": {"300 K": [120, 120, 120, 150], "600 K": [120, 120, 120, 150], "900 K": [130, 130, 130, 150]}, "b": {"300 K": [130, 130, 130, 170], "600 K": [140, 140, 140, 170], "900 K": [150, 150, 150, 170]}, "c": {"300 K": [99, 99, 100, 140], "600 K": [110, 110, 110, 150], "900 K": [120, 120, 120, 160]}}, "undoped_seebeck_coefficient_microvolt_per_K": {"300 K": -19, "600 K": -27, "900 K": -30}, "undoped_seebeck_coefficient_with_scattering_by_density_of_states_microvolt_per_K": {"300 K": -18, "600 K": -23, "900 K": -26}, "undoped_seebeck_coefficient_by_axis_microvolt_per_K": {"a": {"300 K": -17, "600 K": -21, "900 K": -19}, "b": {"300 K": -17, "600 K": -23, "900 K": -24}, "c": {"300 K": -23, "600 K": -40, "900 K": -49}}, "undoped_conductivity_over_relaxation_time_1e18_per_ohm_m_s": {"300 K": 120, "600 K": 120, "900 K": 130}, "undoped_conductivity_over_relaxation_time_by_axis_1e18_per_ohm_m_s": {"a": {"300 K": 120, "600 K": 120, "900 K": 130}, "b": {"300 K": 130, "600 K": 140, "900 K": 150}, "c": {"300 K": 99, "600 K": 110, "900 K": 120}}, "undoped_carriers_of_each_sign_per_cm3": {"300 K": 5.3e+20, "600 K": 6.2e+20, "900 K": 7.8e+20}, "fermi_level_above_the_conduction_band_bottom_eV": {"300 K": [0.21, 0.22, 0.22, 0.31], "600 K": [0.21, 0.21, 0.22, 0.31], "900 K": [0.21, 0.21, 0.22, 0.3]}, "conductivity_mass_in_electron_masses": {"300 K": [0.19, 0.19, 0.19, 0.24], "600 K": [0.21, 0.21, 0.22, 0.26], "900 K": [0.25, 0.25, 0.26, 0.3]}, "seebeck_mass_in_electron_masses": {"300 K": [1.2, 1.2, 1.2, 1.2], "600 K": [1.2, 1.2, 1.2, 1.2], "900 K": [1.2, 1.2, 1.2, 1.2]}, "highest_power_factor_over_relaxation_time_1e10_W_per_m_K2_s": {"300 K": 6.4, "600 K": 20, "900 K": 30}, "doping_at_that_power_factor_per_cm3": {"300 K": 1e+21, "600 K": 1e+21, "900 K": 1e+21}, "seebeck_coefficient_at_that_power_factor_microvolt_per_K": {"300 K": -20, "600 K": -37, "900 K": -44}, "overlap_of_these_bands_eV": 0.47}, "ground_state": {"method": "r²SCAN", "program": "dft", "energy_above_hull_meV_per_atom": 0, "magnetic_order": "none"}, "notes_on_the_results": {"notes": ["The undoped crystal's own electrons and holes change the coefficient by 10 μV/K or more up to 10²¹ per cm³ at 300 K, up to 10²¹ at 600 K and up to 10²¹ at 900 K, and the second set's often at heavier doping and lower temperature too. Those values hang on the overlap, and on giving electrons and holes the same relaxation time. HSE06 gives these bands no gap.", "The bands have an overlap of 0.47 eV, against an overlap of 0.62 eV without spin–orbit coupling. A narrow gap or an overlap can change much with the method, and these results with it.", "Within 0.3 eV of their bottom, the conduction bands have minima at a point near k = (0.27, 0.09, 0.24) (8 valleys), at a point near k = (0, 0.48, 0.43) (2 valleys, 0.03 eV higher), at a point near k = (0, 0.5, 0.43) (2 valleys, 0.09 eV higher), at a point near k = (0.22, 0.11, 0) (4 valleys, 0.15 eV higher) and further off at other points. Here k is in the reciprocal axes of the conventional cell. Valleys with a barrier of under 15 meV between them count as one.", "If the real crystal has a gap, even HSE06 may leave it too narrow or closed, since the structure was relaxed without one, which can move the bonds that set it.", "The undoped values hang on the overlap, and the coefficient above all on the assumption that electrons and holes have the same relaxation time.", "The highest power factor is sought among the dopings of 10¹⁷ to 10²¹ per cm³ that give the coefficient the carriers' own sign, and leave the Fermi level within 0.5 eV of the overlap. At 300, 600 and 900 K it is still rising at one of those limits. At 300, 600 and 900 K its coefficient is under 100 μV/K in size, so the carriers' own conduction of heat would leave a poor thermoelectric.", "The remaining notes are on the crystal's structure and ground state.", "Learned potentials relaxed some other structures of this formula and put them higher, and DFT didn't calculate them, so one may still be lower."]}, "run_times": {"this_property": ["r²SCAN+SOC single point with band energies, 4 runs (8 atoms, 360 k-points): from 42 s (bands at 60 k-points) to 2.3 min (bands at 263 k-points) on 16 vCPUs (AMD EPYC), summing to 6.1 min.", "BoltzTraP2, band interpolation and Boltzmann transport (8 atoms, 10 bands, 811 irreducible k-points): 38 s on 4 vCPUs (AMD EPYC).", "BoltzTraP2, band interpolation and search for valleys (8 atoms, 10 bands, 811 irreducible k-points): 31 s on 4 vCPUs (AMD EPYC).", "Together these used 1.7 vCPU-hours."]}}